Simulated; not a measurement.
{"formula": "CsK2VBr8", "space_group": "P2/m", "property": "orbital make-up of the electronic states", "method": {"name": "r²SCAN+rVV10, with Löwdin's projections of the states", "program": "our DFT code", "known_error": "In our tests on 61 crystals, our DFT code and VASP agreed within 0.05 eV on a centre and 1 point on a share nine times in ten, but another choice of orbitals often changes a share by 10 to 60% of itself, and typically moves a centre by 0.1 eV, or by 0.3 for an early metal's d and 0.7 for a metal's p."}, "notes": ["Our DFT code projects the states on free atoms' orbitals, made orthogonal by Löwdin's method, and our own script averages over energy, so counts and shares are approximate.", "A shell's centre is the mean energy of the middle 80% of its filled states, over all its element's atoms, and its marks are the means around their 10% and 90% points. Its count includes its share of the bonds, so a formally empty shell has one too.", "Energies are from the Fermi level, and states are counted down to −17 eV. A shell may have gaps between its marks, so its centre is a mean and needn't be a level. Weight in a distant band can pull a mark far out, and the centre too.", "Densities of states are of both spins, and are converged to about 5%, except beside narrow peaks and in dips. Those at the Fermi level are averaged over about 0.1 eV, so beside a steep edge they take in its tail.", "The empty d shells of Cs and K aren't projected on, though those of Ca, Sr and Ba are. So the other atoms' figures take in part of that weight, and can read up to about a fifth higher than they would beside one of those three.", "The rest of the states lies in shells that aren't named, such as most elements' outer s, or in no orbital, as between the atoms. Most metals' empty p shells aren't projected on, so their neighbours' counts and shares take in part of that weight.", "These states are calculated without spin–orbit coupling, which would split Br 4p and Cs 5p.", "The remaining notes are on the crystal's structure and ground state.", "Without a U, r²SCAN+rVV10 can turn an insulating oxide or halide with moments into a metal.", "r²SCAN+rVV10 can give a metal moments that are too large, or that the real one lacks, and can choose the wrong order."], "values": {"filled_shells": {"Cs 5p": {"electrons_per_atom": 6.0, "centre_eV": -7.41, "lower_mark_eV": -7.5, "upper_mark_eV": -7.3}, "K 3p": {"electrons_per_atom": 6.0, "centre_eV": -12.75, "lower_mark_eV": -12.8, "upper_mark_eV": -12.7}, "V 3d": {"electrons_per_atom": 3.5, "centre_eV": -2.69, "lower_mark_eV": -4.8, "upper_mark_eV": -0.5}, "Br 4p": {"electrons_per_atom": 5.4, "centre_eV": -2.27, "lower_mark_eV": -3.8, "upper_mark_eV": -1.0}}, "states_at_the_fermi_level_per_eV_per_atom": 0.15, "mean_states_per_eV_per_atom_in_ranges_from_the_fermi_level": {"−1.5 to 0 eV": 0.81, "−0.3 to 0 eV": 0.08, "0 to 0.3 eV": 0.36, "0 to 1.5 eV": 0.27}, "shares_at_the_fermi_level_percent": {"V 3d": 64, "Br 4p": 34, "the rest": 2}, "states_at_the_fermi_level_per_eV_per_atom_of_its_element": {"V 3d": 1.15, "Br 4p": 0.076}}, "structure": {"cell": {"a": 5.873, "b": 7.042, "c": 9.418, "beta": 107.37}, "sites": [["Cs", "1a", 0, 0, 0], ["K", "2n", 0.3411, 0.5, 0.6816], ["V", "1c", 0, 0, 0.5], ["Br", "2m", 0.3562, 0, 0.7281], ["Br", "2n", 0.2475, 0.5, 0.002], ["Br", "4o", 0.1758, 0.2475, 0.3772]], "relaxed_in": "r²SCAN+rVV10", "starting_structure": "a calculated one from the Alexandria database"}, "ground_state": {"method": "r²SCAN+rVV10", "program": "our DFT code", "energy_above_hull_meV_per_atom": 31, "magnetic_order": "ferromagnetic"}, "notes_on_the_results": {"notes": ["Within 1.5 eV of the Fermi level the density of states, per eV and atom and averaged over about 0.1 eV, is highest (1.64) at −1.40 eV. It stays above half of that from −2.48 to −0.78 eV, which reaches beyond those 1.5 eV. Within 1.5 eV of the Fermi level it is lowest (0.044) at +0.70 eV."]}, "run_times": {"this_property": ["Our DFT code, r²SCAN+rVV10 single point with density of states, 2 runs (12 atoms, 960-point k-mesh for the density of states, spin-polarised): 3.1 min (140 k-points) and 3.4 min (480 k-points) on 16 vCPUs (Intel Xeon)."]}}